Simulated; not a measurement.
{"formula": "FeCl3", "space_group": "P312", "property": "magnetic ground state among collinear orders", "method": {"name": "r²SCAN+U+rVV10 (U = 2.5 eV on Fe)", "program": "dft", "known_error": "On oxides and halides with a U in our tests, it told rightly whether a magnet has a net moment or is an antiferromagnet in 158 of 184, missed measured ordered moments by 0.3 μB on average, and gave an order to 10 of 11 that really have none. Its competing phases and elements may have used any of our builds. Put on one zero, their energies agreed within 0.13 meV per atom in nine of ten, but about one magnetic run in fifty ended in another state."}, "notes": ["The moments are spins alone, and a site's is that within a sphere whose radius is about 0.4 of its atom's shortest bond.", "A label such as Fe1 counts that element's sites, in the structure's order.", "In our tests on five chlorides and bromides, the gap in r²SCAN with a U was up to 1.5 eV too narrow."], "caution": "Some of these results are doubtful; see the notes after them.", "values": {"magnetic_order": "antiferromagnetic", "kind_of_order_is_decided_in_this_method": true, "net_moment_μB_per_formula_unit": 0.0, "site_moments_μB": {"Fe1": [4.06, -4.06], "Fe2": [4.06, -4.06], "Fe3": [4.06, -4.06], "Fe4": [4.06, -4.06], "Cl1": [0.21, -0.21], "Cl2": [0.21, -0.21], "Cl3": [0.21, -0.21]}, "list_of_orders": [{"order": "the ground state's order (spins opposed in none of the Fe1–Fe2 pairs at 3.50 Å, all of the Fe1–Fe3 pairs at 5.80 Å and all of the Fe4–Fe4 pairs at 5.86 Å)", "energy_meV_per_magnetic_atom": -3.9}, {"order": "spins opposed in none of the Fe1–Fe2 pairs at 3.50 Å, all of the Fe1–Fe3 pairs at 5.80 Å and none of the Fe4–Fe4 pairs at 5.86 Å", "energy_meV_per_magnetic_atom": -2.6}, {"order": "spins opposed in none of the Fe1–Fe2 pairs at 3.50 Å, half of the Fe1–Fe3 pairs at 5.80 Å and all of the Fe4–Fe4 pairs at 5.86 Å", "energy_meV_per_magnetic_atom": -2.6}, {"order": "parallel spins", "energy_meV_per_magnetic_atom": 0}, {"order": "spins opposed in all of the Fe1–Fe2 pairs at 3.50 Å, all of the Fe1–Fe3 pairs at 5.80 Å and all of the Fe4–Fe4 pairs at 5.86 Å", "energy_meV_per_magnetic_atom": 2.4}]}, "structure": {"cell": {"a": 6.067, "c": 17.413}, "sites": [["Fe", "1a", 0, 0, 0], ["Fe", "1c", "1/3", "2/3", 0], ["Fe", "2g", 0, 0, 0.3324], ["Fe", "2i", "2/3", "1/3", 0.3326], ["Cl", "6l", 0.0219, 0.3336, 0.0785], ["Cl", "6l", 0.3331, 0.0199, 0.4107], ["Cl", "6l", 0.3337, 0.0225, 0.7462]], "relaxed_in": "r²SCAN+U+rVV10 (U = 2.5 eV on Fe)", "starting_structure": "a calculated one from the Open Quantum Materials Database"}, "ground_state": {"method": "r²SCAN+U+rVV10", "program": "dft", "energy_above_hull_meV_per_atom": 0}, "notes_on_the_results": {"notes": ["By their coarse meshes of k-points, the list's energies can be several meV off.", "Spins are parallel out to 3.50 Å, and opposed in all of the Fe1–Fe3 pairs at 5.79 Å and in all of the Fe4–Fe4 pairs at 5.83 Å. The spins form alternating (001) layers, 5.8 Å apart.", "This is the lowest state found from 44 collinear starts. The list's distances and energies, per Fe, are from rougher runs with fewer k-points, on the structure relaxed from parallel spins. With the two compared states relaxed and with the full k-points, this state lies 4.0 meV per Fe below parallel spins. The list leaves out further states, from −1.3 up."]}}